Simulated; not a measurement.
{"formula": "Sr2(VO)3(SeO3)5", "space_group": "Pnma", "property": "the gap and the moments in a hybrid functional", "method": {"name": "a hybrid functional, starting from the crystal as relaxed in r²SCAN+U (U = 1 eV on V)", "program": "dft", "settings": {"hybrid": "PBE0"}, "run_in": "PBE0", "as_run": ["The DFT code calculated the crystal as relaxed in r²SCAN+U, with no atom moved and in its magnetic order, in PBE0, which has 25% exact exchange at every range, with the rest of exchange and correlation from PBE."], "in_general": "Bands and any moments are made self-consistent in the hybrid from the ground state's magnetic order, with atoms held and without spin–orbit coupling. The less a crystal screens, the more exact exchange it needs. In our tests against 125 nonmagnetic solids' measured gaps, HSE06 was mostly nearer where PBE0 gave under 5 eV, which averaged 0.5 too wide. PBE0 was nearer above. Beyond 6.5 eV both fell short. The DFT code gives the levels and the moments, and our own scripts find the band edges among them."}, "notes": ["The DFT code calculated the crystal as relaxed in r²SCAN+U, with no atom moved and in its magnetic order, in PBE0, which has 25% exact exchange at every range, with the rest of exchange and correlation from PBE."], "structure": {"cell": {"a": 16.825, "b": 10.676, "c": 9.076}, "sites": [["Sr", "4c", 0.1906, 0.25, 0.1056], ["Sr", "4c", 0.2811, 0.25, 0.6421], ["V", "4c", 0.4781, 0.25, 0.5213], ["V", "8d", 0.1591, 0.5072, 0.4666], ["Se", "4c", 0.0615, 0.25, 0.5993], ["Se", "8d", 0.0476, 0.0193, 0.1816], ["Se", "8d", 0.1844, 0.5205, 0.8189], ["O", "4c", 0.0418, 0.25, 0.7785], ["O", "4c", 0.432, 0.25, 0.366], ["O", "8d", 0.0598, 0.1151, 0.0296], ["O", "8d", 0.086, 0.6028, 0.4551], ["O", "8d", 0.0913, 0.6151, 0.1174], ["O", "8d", 0.1231, 0.0855, 0.2795], ["O", "8d", 0.1311, 0.13, 0.5996], ["O", "8d", 0.2164, 0.5667, 0.646], ["O", "8d", 0.2395, 0.62, 0.9191], ["O", "8d", 0.248, 0.1052, 0.8581]], "relaxed_in": "r²SCAN+U (U = 1 eV on V)", "starting_structure": "a measured one from the Crystallography Open Database"}, "values": {"band_gap_by_PBE0_in_eV": 4.79}, "notes_on_the_results": {"notes": ["Band gap (PBE0): 4.79 eV, direct, at Γ. The valence bands are as high at a point near k = (0, 0, 0.33), to within 0.01 eV. The conduction bands are as low at the zone-boundary point k = (0, 0.5, 0), to within 0.01 eV. r²SCAN+U's own gap is 2.42 eV, and direct. Here k is in the reciprocal axes of the conventional cell.", "Moments in PBE0: V1 0.72 (0.72 before), V2 0.71 (0.71 before) μB, with a net moment of 0.00 μB per formula unit."]}, "run_times": {"this_calculation": ["PBE0 single point with band energies (112 atoms, 4 k-points, bands at 2 k-points, spin-polarised): 6.8 min on 32 vCPUs (AMD EPYC)."]}}